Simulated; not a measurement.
{"formula": "MoPt6Ag", "space_group": "P4/mmm", "property": "magnetic moments under pressure", "method": {"name": "r²SCAN, from cells of slightly less and more volume with the shape and atoms relaxed, at 0 K", "program": "dft", "known_error": "In our tests of r²SCAN on three strongly magnetic metals, the net moment's fall with pressure was within 12% of the measured one in two of them, but three times too small in YFe₂, and in 29 crystals whose d ln m/d ln V was 1 or more, another meta-GGA found no magnetic order in half, and typically differed by a factor of two in the rest."}, "notes": ["The values leave out spin–orbit coupling."], "caution": "The crystal's structure or ground state is in some doubt; see the notes after the results.", "structure": {"cell": {"a": 3.967, "c": 7.83}, "sites": [["Mo", "1a", 0, 0, 0], ["Pt", "1c", 0.5, 0.5, 0], ["Pt", "1d", 0.5, 0.5, 0.5], ["Pt", "4i", 0, 0.5, 0.2403], ["Ag", "1b", 0, 0, 0.5]], "relaxed_in": "r²SCAN", "starting_structure": "a calculated one from the Alexandria database"}, "values": {"log_moment_slope_with_log_volume": 5.45, "hydrostatic_bulk_modulus_GPa": 247}, "ground_state": {"method": "r²SCAN", "program": "dft", "energy_above_hull_meV_per_atom": 17, "magnetic_order": "antiferromagnetic", "kind_of_order_is_decided_in_this_method": false}, "notes_on_the_results": {"notes": ["With 2% less and more volume (steps of 0.02 in ln V), and the shape and atoms relaxed, in the same magnetic order, the pressure changes by +5.22 and −4.67 GPa, which is a bulk modulus of 247 GPa. Each 1% of volume changes a by 0.33% and c by 0.35%.", "The integral of the spin density's size, which is 0.05 μB per atom, changes by −9.75% when squeezed and by +12.06% when stretched, so d ln m/d ln V is 5.45.", "The remaining notes are on the crystal's structure and ground state.", "The magnetic order is undecided, since the lowest states are too close to rank with confidence. DFT often gives a metal weak moments that the real one lacks, so this one's may not be real.", "Spin–orbit coupling takes the ground state's largest spin moment from 0.28 to 0.19 μB."]}, "run_times": {"this_property": ["r²SCAN relaxation in a fixed cell, 7 runs (16 atoms, 392 k-points, spin-polarised): from 33 s (1 step) to 1.7 min (3 steps) on 16 vCPUs, summing to 7.0 min."]}}